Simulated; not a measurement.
{"material": "amorphous Zn₀.₇Ti₀.₃O₁.₃ on 4H-SiC", "family": "amorphous insulators on GaN and silicon carbide", "design": {"channel": "4H-SiC", "host": "Zn", "guest": "Ti", "share": 0.3, "nitrogen": 0}, "what": "one periodic stack of amorphous Zn₀.₇Ti₀.₃O₁.₃ and 4H-SiC(0001), with two interfaces", "formula": "Ti15Zn35C120H24O77Si120", "method": "Quenched from the melt with the learned potential PET-MAD, and partly relaxed in r²SCAN with the channel's inner planes held. The barriers use this stack's line-up, HSE06 edges for the channel, and dielectric-dependent PBE0 edges for the vibrating glass. The channel is two mirrored halves, whose backs are capped with hydrogen and face each other across a gap.", "check_against_measurements": {"summary": "Barriers for holes were compared with 18 photoemission values from three groups, mostly of simple oxides on GaN. A change of insulator within one group's values was 0.63 eV off, against 1.03 eV for predicting no change, but among the metal oxides alone it was hardly better than predicting no change. Barriers for electrons failed the same check (1.6 eV off, no better than no change), and oxynitrides, the interface's own dipole and the other properties are unchecked.", "properties": {"barrier for holes": {"bar": "missed, with an error in a change of 0.63 eV, where 0.5 was allowed and predicting no change gives 1.03", "least_change_taken_as_resolved": "0.65 eV"}}, "failed": {"barrier for electrons": "an error in a change of 1.63 eV, against a bar of 0.50 and 1.60 for predicting no change"}}, "known_limit": "Against 12 measured cases on GaN and SiC, ten of this method's conduction edges were within about 0.8 eV, as often high as low. MgO's was about 3 eV too low, and that of an oxide of Al and Ti 1.5 eV too high. So a change in the barrier for electrons between insulators was no better than predicting none.", "caveats": ["By our own rule, a cell is partly crystallised if its cations' strongest Bragg peak is over half a perfect crystal's. Glassy ones have 0.15 to 0.4 of it, and some lie between.", "The hybrid's gaps of these glasses can miss those of real films by about 2 eV either way. Silica's is 9.9 eV against a measured 8.9 (Afanas'ev and Stesmans, 2000), and MgO's barriers on GaN are 2.3 eV for holes and 0.1 for electrons, against a measured 1.2 and 2.8 (Supardan and colleagues, 2019)."], "quench_ps": 15.0, "partly_crystallised": false, "strongest_bragg_peak_of_the_cations": 0.335, "barriers_ev": {"electrons": -0.233, "holes": 1.525}, "r2scan_gap_at_one_k_point_ev": 2.376, "largest_force_left_ev_angstrom": 0.043, "structure_from_learned_potential": {"lattice_angstrom": [[9.228, 5.328, 0.0], [-9.228, 5.328, 0.0], [0.0, 0.0, 45.772]], "sites_fractional": [["Si", 0.0014, 0.5062, 0.5988], ["Si", 0.1715, 0.8408, 0.5978], ["Si", 0.0032, 0.0036, 0.5986], ["Si", 0.165, 0.3354, 0.5988], ["Si", 0.3356, 0.6747, 0.5991], ["Si", 0.3329, 0.1687, 0.598], ["Si", 0.4997, 0.5039, 0.5997], ["Si", 0.6682, 0.8363, 0.599], ["Si", 0.4996, 0.0027, 0.5986], ["Si", 0.6687, 0.3367, 0.5984], ["Si", 0.8333, 0.6678, 0.5987], ["Si", 0.8329, 0.1688, 0.5993], ["C", 0.1685, 0.6714, 0.585], ["C", 0.3357, 0.0048, 0.584], ["C", 0.1677, 0.1705, 0.5845], ["C", 0.3336, 0.5043, 0.5862], ["C", 0.5023, 0.8371, 0.5849], ["C", 0.5007, 0.3375, 0.5857], ["C", 0.6662, 0.6683, 0.5856], ["C", 0.835, 0.0031, 0.5856], ["C", 0.6672, 0.1688, 0.5853], ["C", 0.834, 0.5027, 0.5845], ["C", 0.0007, 0.8354, 0.5852], ["C", 0.999, 0.3364, 0.5855], ["Si", 0.1669, 0.6673, 0.5438], ["Si", 0.3338, 0.0007, 0.5433], ["Si", 0.1667, 0.1672, 0.5436], ["Si", 0.3335, 0.5008, 0.5442], ["Si", 0.5003, 0.8339, 0.5438], ["Si", 0.5001, 0.3343, 0.544], ["Si", 0.6663, 0.6666, 0.544], ["Si", 0.8336, 0.0006, 0.544], ["Si", 0.6668, 0.1669, 0.5439], ["Si", 0.8335, 0.5004, 0.5436], ["Si", 0.0, 0.8335, 0.5438], ["Si", 0.9995, 0.3337, 0.544], ["C", 0.1667, 0.5, 0.5301], ["C", 0.3333, 0.8333, 0.5301], ["C", 0.1667, 1.0, 0.5301], ["C", 0.3333, 0.3333, 0.5301], ["C", 0.5, 0.6667, 0.5301], ["C", 0.5, 0.1667, 0.5301], ["C", 0.6667, 0.5, 0.5301], ["C", 0.8333, 0.8333, 0.5301], ["C", 0.6667, 1.0, 0.5301], ["C", 0.8333, 0.3333, 0.5301], ["C", 0.0, 0.6667, 0.5301], ["C", 0.0, 0.1667, 0.5301], ["Si", 0.1667, 0.5, 0.4887], ["Si", 0.3333, 0.8333, 0.4887], ["Si", 0.1667, 1.0, 0.4887], ["Si", 0.3333, 0.3333, 0.4887], ["Si", 0.5, 0.6667, 0.4887], ["Si", 0.5, 0.1667, 0.4887], ["Si", 0.6667, 0.5, 0.4887], ["Si", 0.8333, 0.8333, 0.4887], ["Si", 0.6667, 1.0, 0.4887], ["Si", 0.8333, 0.3333, 0.4887], ["Si", 0.0, 0.6667, 0.4887], ["Si", 0.0, 0.1667, 0.4887], ["C", 0.1667, 0.6667, 0.4749], ["C", 0.3333, 0.0, 0.4749], ["C", 0.1667, 0.1667, 0.4749], ["C", 0.3333, 0.5, 0.4749], ["C", 0.5, 0.8333, 0.4749], ["C", 0.5, 0.3333, 0.4749], ["C", 0.6667, 0.6667, 0.4749], ["C", 0.8333, 0.0, 0.4749], ["C", 0.6667, 0.1667, 0.4749], ["C", 0.8333, 0.5, 0.4749], ["C", 0.0, 0.8333, 0.4749], ["C", 0.0, 0.3333, 0.4749], ["Si", 0.1667, 0.6667, 0.4337], ["Si", 0.3333, 0.0, 0.4337], ["Si", 0.1667, 0.1667, 0.4337], ["Si", 0.3333, 0.5, 0.4337], ["Si", 0.5, 0.8333, 0.4337], ["Si", 0.5, 0.3333, 0.4337], ["Si", 0.6667, 0.6667, 0.4337], ["Si", 0.8333, 0.0, 0.4337], ["Si", 0.6667, 0.1667, 0.4337], ["Si", 0.8333, 0.5, 0.4337], ["Si", 0.0, 0.8333, 0.4337], ["Si", 0.0, 0.3333, 0.4337], ["C", 1.0, 0.5, 0.4201], ["C", 0.1667, 0.8333, 0.4201], ["C", 0.0, 0.0, 0.4201], ["C", 0.1667, 0.3333, 0.4201], ["C", 0.3333, 0.6667, 0.4201], ["C", 0.3333, 0.1667, 0.4201], ["C", 0.5, 0.5, 0.4201], ["C", 0.6667, 0.8333, 0.4201], ["C", 0.5, 1.0, 0.4201], ["C", 0.6667, 0.3333, 0.4201], ["C", 0.8333, 0.6667, 0.4201], ["C", 0.8333, 0.1667, 0.4201], ["Si", 1.0, 0.5, 0.3787], ["Si", 0.1667, 0.8333, 0.3787], ["Si", 0.0, 0.0, 0.3787], ["Si", 0.1667, 0.3333, 0.3787], ["Si", 0.3333, 0.6667, 0.3787], ["Si", 0.3333, 0.1667, 0.3787], ["Si", 0.5, 0.5, 0.3787], ["Si", 0.6667, 0.8333, 0.3787], ["Si", 0.5, 1.0, 0.3787], ["Si", 0.6667, 0.3333, 0.3787], ["Si", 0.8333, 0.6667, 0.3787], ["Si", 0.8333, 0.1667, 0.3787], ["C", 0.1667, 0.6667, 0.3649], ["C", 0.3333, 0.0, 0.3649], ["C", 0.1667, 0.1667, 0.3649], ["C", 0.3333, 0.5, 0.3649], ["C", 0.5, 0.8333, 0.3649], ["C", 0.5, 0.3333, 0.3649], ["C", 0.6667, 0.6667, 0.3649], ["C", 0.8333, 0.0, 0.3649], ["C", 0.6667, 0.1667, 0.3649], ["C", 0.8333, 0.5, 0.3649], ["C", 0.0, 0.8333, 0.3649], ["C", 0.0, 0.3333, 0.3649], ["H", 0.1667, 0.6667, 0.3415], ["H", 0.3333, 0.0, 0.3415], ["H", 0.1667, 0.1667, 0.3415], ["H", 0.3333, 0.5, 0.3415], ["H", 0.5, 0.8333, 0.3415], ["H", 0.5, 0.3333, 0.3415], ["H", 0.6667, 0.6667, 0.3415], ["H", 0.8333, 0.0, 0.3415], ["H", 0.6667, 0.1667, 0.3415], ["H", 0.8333, 0.5, 0.3415], ["H", 0.0, 0.8333, 0.3415], ["H", 0.0, 0.3333, 0.3415], ["Si", 0.9984, 0.5033, 0.9994], ["Si", 0.1669, 0.836, 0.9998], ["Si", 0.9965, 0.002, 0.9998], ["Si", 0.1642, 0.3353, 1.0], ["Si", 0.3321, 0.6693, 0.9998], ["Si", 0.3303, 0.1676, 0.9989], ["Si", 0.4972, 0.5011, 0.001], ["Si", 0.6661, 0.8357, 0.0011], ["Si", 0.5006, 0.0034, 0.0003], ["Si", 0.6665, 0.3337, 0.0004], ["Si", 0.8329, 0.6678, 0.9999], ["Si", 0.8337, 0.1679, 0.0007], ["C", 0.1664, 0.6691, 0.0134], ["C", 0.3326, 0.0027, 0.0134], ["C", 0.1646, 0.1682, 0.0133], ["C", 0.3318, 0.5026, 0.0137], ["C", 0.4985, 0.8344, 0.0136], ["C", 0.4978, 0.3338, 0.0132], ["C", 0.6656, 0.6677, 0.0136], ["C", 0.832, 0.0005, 0.0145], ["C", 0.6669, 0.1683, 0.0141], ["C", 0.8326, 0.5016, 0.0138], ["C", 0.9996, 0.8354, 0.0131], ["C", 0.9993, 0.3368, 0.0134], ["Si", 0.1667, 0.6671, 0.0549], ["Si", 0.3331, 0.0006, 0.0548], ["Si", 0.1663, 0.1668, 0.0547], ["Si", 0.3329, 0.5005, 0.0551], ["Si", 0.4995, 0.8334, 0.0551], ["Si", 0.4993, 0.3331, 0.0548], ["Si", 0.6666, 0.6667, 0.0551], ["Si", 0.8332, 0.0001, 0.0554], ["Si", 0.6667, 0.167, 0.0552], ["Si", 0.8334, 0.5002, 0.055], ["Si", 0.0001, 0.8337, 0.0548], ["Si", 0.9999, 0.3341, 0.0549], ["C", 0.1667, 0.5, 0.0686], ["C", 0.3333, 0.8333, 0.0686], ["C", 0.1667, 1.0, 0.0686], ["C", 0.3333, 0.3333, 0.0686], ["C", 0.5, 0.6667, 0.0686], ["C", 0.5, 0.1667, 0.0686], ["C", 0.6667, 0.5, 0.0686], ["C", 0.8333, 0.8333, 0.0686], ["C", 0.6667, 1.0, 0.0686], ["C", 0.8333, 0.3333, 0.0686], ["C", 0.0, 0.6667, 0.0686], ["C", 0.0, 0.1667, 0.0686], ["Si", 0.1667, 0.5, 0.11], ["Si", 0.3333, 0.8333, 0.11], ["Si", 0.1667, 1.0, 0.11], ["Si", 0.3333, 0.3333, 0.11], ["Si", 0.5, 0.6667, 0.11], ["Si", 0.5, 0.1667, 0.11], ["Si", 0.6667, 0.5, 0.11], ["Si", 0.8333, 0.8333, 0.11], ["Si", 0.6667, 1.0, 0.11], ["Si", 0.8333, 0.3333, 0.11], ["Si", 0.0, 0.6667, 0.11], ["Si", 0.0, 0.1667, 0.11], ["C", 0.1667, 0.6667, 0.1238], ["C", 0.3333, 0.0, 0.1238], ["C", 0.1667, 0.1667, 0.1238], ["C", 0.3333, 0.5, 0.1238], ["C", 0.5, 0.8333, 0.1238], ["C", 0.5, 0.3333, 0.1238], ["C", 0.6667, 0.6667, 0.1238], ["C", 0.8333, 0.0, 0.1238], ["C", 0.6667, 0.1667, 0.1238], ["C", 0.8333, 0.5, 0.1238], ["C", 0.0, 0.8333, 0.1238], ["C", 0.0, 0.3333, 0.1238], ["Si", 0.1667, 0.6667, 0.165], ["Si", 0.3333, 0.0, 0.165], ["Si", 0.1667, 0.1667, 0.165], ["Si", 0.3333, 0.5, 0.165], ["Si", 0.5, 0.8333, 0.165], ["Si", 0.5, 0.3333, 0.165], ["Si", 0.6667, 0.6667, 0.165], ["Si", 0.8333, 0.0, 0.165], ["Si", 0.6667, 0.1667, 0.165], ["Si", 0.8333, 0.5, 0.165], ["Si", 0.0, 0.8333, 0.165], ["Si", 0.0, 0.3333, 0.165], ["C", 1.0, 0.5, 0.1787], ["C", 0.1667, 0.8333, 0.1787], ["C", 0.0, 0.0, 0.1787], ["C", 0.1667, 0.3333, 0.1787], ["C", 0.3333, 0.6667, 0.1787], ["C", 0.3333, 0.1667, 0.1787], ["C", 0.5, 0.5, 0.1787], ["C", 0.6667, 0.8333, 0.1787], ["C", 0.5, 1.0, 0.1787], ["C", 0.6667, 0.3333, 0.1787], ["C", 0.8333, 0.6667, 0.1787], ["C", 0.8333, 0.1667, 0.1787], ["Si", 1.0, 0.5, 0.22], ["Si", 0.1667, 0.8333, 0.22], ["Si", 0.0, 0.0, 0.22], ["Si", 0.1667, 0.3333, 0.22], ["Si", 0.3333, 0.6667, 0.22], ["Si", 0.3333, 0.1667, 0.22], ["Si", 0.5, 0.5, 0.22], ["Si", 0.6667, 0.8333, 0.22], ["Si", 0.5, 1.0, 0.22], ["Si", 0.6667, 0.3333, 0.22], ["Si", 0.8333, 0.6667, 0.22], ["Si", 0.8333, 0.1667, 0.22], ["C", 0.1667, 0.6667, 0.2338], ["C", 0.3333, 0.0, 0.2338], ["C", 0.1667, 0.1667, 0.2338], ["C", 0.3333, 0.5, 0.2338], ["C", 0.5, 0.8333, 0.2338], ["C", 0.5, 0.3333, 0.2338], ["C", 0.6667, 0.6667, 0.2338], ["C", 0.8333, 0.0, 0.2338], ["C", 0.6667, 0.1667, 0.2338], ["C", 0.8333, 0.5, 0.2338], ["C", 0.0, 0.8333, 0.2338], ["C", 0.0, 0.3333, 0.2338], ["H", 0.1667, 0.6667, 0.2572], ["H", 0.3333, 0.0, 0.2572], ["H", 0.1667, 0.1667, 0.2572], ["H", 0.3333, 0.5, 0.2572], ["H", 0.5, 0.8333, 0.2572], ["H", 0.5, 0.3333, 0.2572], ["H", 0.6667, 0.6667, 0.2572], ["H", 0.8333, 0.0, 0.2572], ["H", 0.6667, 0.1667, 0.2572], ["H", 0.8333, 0.5, 0.2572], ["H", 0.0, 0.8333, 0.2572], ["H", 0.0, 0.3333, 0.2572], ["Zn", 0.4255, 0.826, 0.7633], ["O", 0.8271, 0.8822, 0.9107], ["O", 0.3161, 0.9958, 0.6864], ["Zn", 0.7013, 0.123, 0.8796], ["O", 0.7085, 0.727, 0.6973], ["O", 0.0897, 0.9622, 0.7322], ["O", 0.2808, 0.654, 0.8524], ["O", 0.4918, 0.9914, 0.6341], ["O", 0.8296, 0.0377, 0.8136], ["Zn", 0.0149, 0.1779, 0.659], ["O", 0.7208, 0.051, 0.9178], ["O", 0.5008, 0.7096, 0.9036], ["Zn", 0.3316, 0.5314, 0.729], ["Zn", 0.3127, 0.508, 0.6545], ["Zn", 0.4995, 0.3272, 0.6535], ["Zn", 0.2037, 0.7598, 0.879], ["O", 0.1027, 0.1391, 0.8511], ["O", 0.8305, 0.6642, 0.6345], ["O", 0.8807, 0.2053, 0.757], ["Ti", 0.2486, 0.2522, 0.8795], ["Ti", 0.1394, 0.5879, 0.8187], ["Zn", 0.669, 0.4947, 0.9461], ["Zn", 0.9156, 0.9241, 0.7064], ["O", 0.5594, 0.108, 0.8449], ["O", 0.019, 0.5992, 0.8537], ["O", 0.6667, 0.3314, 0.9647], ["Zn", 0.0116, 0.6957, 0.654], ["O", 0.1444, 0.0944, 0.9064], ["O", 0.1852, 0.8559, 0.6334], ["O", 0.4941, 0.5026, 0.9644], ["O", 0.7, 0.3236, 0.7851], ["O", 0.1276, 0.5017, 0.7433], ["O", 0.9961, 0.5159, 0.6345], ["Ti", 0.8115, 0.9881, 0.9407], ["O", 0.2914, 0.4041, 0.9062], ["O", 0.1617, 0.3382, 0.6346], ["O", 0.672, 0.8331, 0.6347], ["Zn", 0.9758, 0.2127, 0.836], ["O", 0.6729, 0.9341, 0.8617], ["Zn", 0.6876, 0.6843, 0.6571], ["O", 0.549, 0.6421, 0.8552], ["O", 0.9847, 0.0017, 0.9638], ["O", 0.0206, 0.0157, 0.6341], ["O", 0.5033, 0.0062, 0.9649], ["O", 0.5788, 0.0011, 0.7824], ["O", 0.286, 0.8526, 0.7402], ["O", 0.2382, 0.5022, 0.6919], ["Ti", 0.364, 0.5695, 0.8737], ["O", 0.0085, 0.6515, 0.7254], ["Zn", 0.5798, 0.2675, 0.8218], ["Ti", 0.0877, 0.5334, 0.705], ["Ti", 0.1728, 0.0293, 0.6617], ["O", 0.4156, 0.2497, 0.8739], ["Zn", 0.4077, 0.0577, 0.8768], ["O", 0.1664, 0.1583, 0.683], ["O", 0.1348, 0.5457, 0.9041], ["O", 0.3571, 0.8989, 0.9024], ["Zn", 0.8137, 0.857, 0.8219], ["O", 0.4078, 0.1813, 0.7461], ["O", 0.8317, 0.1567, 0.9654], ["O", 0.1695, 0.3443, 0.9642], ["Zn", 0.2063, 0.1519, 0.7472], ["Zn", 0.8007, 0.5488, 0.7793], ["O", 0.0414, 0.8006, 0.9103], ["O", 0.3314, 0.167, 0.6339], ["Ti", 0.9664, 0.461, 0.8833], ["O", 0.9903, 0.6103, 0.7969], ["Zn", 0.5656, 0.5228, 0.8265], ["Zn", 0.6571, 0.1685, 0.9419], ["Zn", 0.8431, 0.1924, 0.7138], ["Ti", 0.6266, 0.3821, 0.8875], ["Zn", 0.9054, 0.041, 0.7741], ["O", 0.3181, 0.1661, 0.9628], ["O", 0.667, 0.8376, 0.9646], ["O", 0.899, 0.2795, 0.8678], ["O", 0.4925, 0.7055, 0.7439], ["O", 0.3389, 0.6861, 0.6352], ["O", 0.1695, 0.8387, 0.9636], ["Zn", 0.1431, 0.9902, 0.9423], ["Zn", 0.9777, 0.6529, 0.9392], ["O", 0.64, 0.1501, 0.7261], ["O", 0.8307, 0.1696, 0.6357], ["O", 0.2961, 0.3665, 0.7507], ["O", 0.7547, 0.6662, 0.8083], ["O", 0.9219, 0.3741, 0.6918], ["Zn", 0.6276, 0.9972, 0.8237], ["Zn", 0.3219, 0.3282, 0.9425], ["O", 0.4488, 0.3392, 0.8068], ["O", 0.8298, 0.6618, 0.9642], ["O", 0.1076, 0.1604, 0.7841], ["O", 0.8599, 0.0604, 0.6883], ["Ti", 0.4667, 0.1419, 0.7126], ["O", 0.2957, 0.4068, 0.851], ["Zn", 0.2421, 0.2431, 0.8167], ["O", 0.5031, 0.8793, 0.6838], ["Ti", 0.3597, 0.8509, 0.6623], ["O", 0.1755, 0.7109, 0.6825], ["O", 0.0049, 0.5146, 0.9635], ["O", 0.4967, 0.5048, 0.6371], ["Ti", 0.6639, 0.7106, 0.7361], ["O", 0.5981, 0.5023, 0.909], ["O", 0.8074, 0.8821, 0.7486], ["Ti", 0.0392, 0.9196, 0.8822], ["Zn", 0.8349, 0.3467, 0.6537], ["Zn", 0.349, 0.8591, 0.9417], ["O", 0.6025, 0.2116, 0.9032], ["Zn", 0.504, 0.6692, 0.9433], ["Ti", 0.1447, 0.8405, 0.7152], ["O", 0.0272, 0.8556, 0.6803], ["O", 0.8353, 0.4768, 0.9045], ["O", 0.5281, 0.2975, 0.6922], ["O", 0.669, 0.3371, 0.6342], ["Ti", 0.6771, 0.7953, 0.8818], ["Zn", 0.4776, 0.3773, 0.7636], ["Zn", 0.1536, 0.4895, 0.9425], ["Zn", 0.1117, 0.348, 0.7707], ["Ti", 0.6954, 0.1752, 0.7649], ["O", 0.0824, 0.3988, 0.8114], ["Zn", 0.1187, 0.6693, 0.7628], ["Zn", 0.6863, 0.9791, 0.6622], ["O", 0.1792, 0.9235, 0.8606], ["Zn", 0.869, 0.6346, 0.8391], ["O", 0.6586, 0.5482, 0.7525], ["O", 0.8589, 0.8034, 0.8602], ["O", 0.2767, 0.6988, 0.7928], ["O", 0.3341, 0.6732, 0.9628], ["O", 0.6876, 0.4433, 0.8491]]}, "structure_after_r2scan": {"lattice_angstrom": [[9.228, 5.328, 0.0], [-9.228, 5.328, 0.0], [0.0, 0.0, 45.772]], "sites_fractional": [["Si", 0.0, 0.5014, 0.5986], ["Si", 0.1705, 0.8363, 0.5977], ["Si", 0.0025, 0.999, 0.5986], ["Si", 0.1631, 0.3303, 0.5989], ["Si", 0.3346, 0.6702, 0.5987], ["Si", 0.3314, 0.164, 0.5982], ["Si", 0.4988, 0.4992, 0.5994], ["Si", 0.667, 0.8317, 0.5989], ["Si", 0.4983, 0.9985, 0.5985], ["Si", 0.6682, 0.3329, 0.5984], ["Si", 0.8327, 0.664, 0.5985], ["Si", 0.8315, 0.1636, 0.5992], ["C", 0.1675, 0.6673, 0.585], ["C", 0.3347, 0.0012, 0.5841], ["C", 0.1667, 0.1666, 0.5846], ["C", 0.3323, 0.4999, 0.5862], ["C", 0.5015, 0.8335, 0.5848], ["C", 0.4996, 0.3331, 0.5858], ["C", 0.6653, 0.6644, 0.5854], ["C", 0.8343, 0.9989, 0.5857], ["C", 0.6663, 0.1651, 0.5853], ["C", 0.8333, 0.4991, 0.5844], ["C", 0.0002, 0.8318, 0.5851], ["C", 0.9978, 0.3321, 0.5855], ["Si", 0.1667, 0.6667, 0.5438], ["Si", 0.3336, 0.0002, 0.5434], ["Si", 0.1666, 0.1665, 0.5437], ["Si", 0.3332, 0.5, 0.5442], ["Si", 0.5002, 0.8334, 0.5438], ["Si", 0.4999, 0.3334, 0.544], ["Si", 0.6661, 0.666, 0.5439], ["Si", 0.8335, 0.9999, 0.5441], ["Si", 0.6667, 0.1662, 0.5439], ["Si", 0.8333, 0.4998, 0.5436], ["Si", 1.0, 0.833, 0.5438], ["Si", 0.9992, 0.3329, 0.544], ["C", 0.1667, 0.5, 0.5301], ["C", 0.3333, 0.8333, 0.5301], ["C", 0.1667, 1.0, 0.5301], ["C", 0.3333, 0.3333, 0.5301], ["C", 0.5, 0.6667, 0.5301], ["C", 0.5, 0.1667, 0.5301], ["C", 0.6667, 0.5, 0.5301], ["C", 0.8333, 0.8333, 0.5301], ["C", 0.6667, 1.0, 0.5301], ["C", 0.8333, 0.3333, 0.5301], ["C", 0.0, 0.6667, 0.5301], ["C", 0.0, 0.1667, 0.5301], ["Si", 0.1667, 0.5, 0.4887], ["Si", 0.3333, 0.8333, 0.4887], ["Si", 0.1667, 1.0, 0.4887], ["Si", 0.3333, 0.3333, 0.4887], ["Si", 0.5, 0.6667, 0.4887], ["Si", 0.5, 0.1667, 0.4887], ["Si", 0.6667, 0.5, 0.4887], ["Si", 0.8333, 0.8333, 0.4887], ["Si", 0.6667, 1.0, 0.4887], ["Si", 0.8333, 0.3333, 0.4887], ["Si", 0.0, 0.6667, 0.4887], ["Si", 0.0, 0.1667, 0.4887], ["C", 0.1667, 0.6667, 0.4749], ["C", 0.3333, 0.0, 0.4749], ["C", 0.1667, 0.1667, 0.4749], ["C", 0.3333, 0.5, 0.4749], ["C", 0.5, 0.8333, 0.4749], ["C", 0.5, 0.3333, 0.4749], ["C", 0.6667, 0.6667, 0.4749], ["C", 0.8333, 0.0, 0.4749], ["C", 0.6667, 0.1667, 0.4749], ["C", 0.8333, 0.5, 0.4749], ["C", 0.0, 0.8333, 0.4749], ["C", 0.0, 0.3333, 0.4749], ["Si", 0.1667, 0.6667, 0.4337], ["Si", 0.3333, 0.0, 0.4337], ["Si", 0.1667, 0.1667, 0.4337], ["Si", 0.3333, 0.5, 0.4337], ["Si", 0.5, 0.8333, 0.4337], ["Si", 0.5, 0.3333, 0.4337], ["Si", 0.6667, 0.6667, 0.4337], ["Si", 0.8333, 0.0, 0.4337], ["Si", 0.6667, 0.1667, 0.4337], ["Si", 0.8333, 0.5, 0.4337], ["Si", 0.0, 0.8333, 0.4337], ["Si", 0.0, 0.3333, 0.4337], ["C", 1.0, 0.5, 0.4201], ["C", 0.1667, 0.8333, 0.4201], ["C", 0.0, 0.0, 0.4201], ["C", 0.1667, 0.3333, 0.4201], ["C", 0.3333, 0.6667, 0.4201], ["C", 0.3333, 0.1667, 0.4201], ["C", 0.5, 0.5, 0.4201], ["C", 0.6667, 0.8333, 0.4201], ["C", 0.5, 1.0, 0.4201], ["C", 0.6667, 0.3333, 0.4201], ["C", 0.8333, 0.6667, 0.4201], ["C", 0.8333, 0.1667, 0.4201], ["Si", 1.0, 0.5, 0.3787], ["Si", 0.1667, 0.8333, 0.3787], ["Si", 0.0, 0.0, 0.3787], ["Si", 0.1667, 0.3333, 0.3787], ["Si", 0.3333, 0.6667, 0.3787], ["Si", 0.3333, 0.1667, 0.3787], ["Si", 0.5, 0.5, 0.3787], ["Si", 0.6667, 0.8333, 0.3787], ["Si", 0.5, 1.0, 0.3787], ["Si", 0.6667, 0.3333, 0.3787], ["Si", 0.8333, 0.6667, 0.3787], ["Si", 0.8333, 0.1667, 0.3787], ["C", 0.1667, 0.6667, 0.3649], ["C", 0.3333, 0.0, 0.3649], ["C", 0.1667, 0.1667, 0.3649], ["C", 0.3333, 0.5, 0.3649], ["C", 0.5, 0.8333, 0.3649], ["C", 0.5, 0.3333, 0.3649], ["C", 0.6667, 0.6667, 0.3649], ["C", 0.8333, 0.0, 0.3649], ["C", 0.6667, 0.1667, 0.3649], ["C", 0.8333, 0.5, 0.3649], ["C", 0.0, 0.8333, 0.3649], ["C", 0.0, 0.3333, 0.3649], ["H", 0.1667, 0.6667, 0.3415], ["H", 0.3333, 0.0, 0.3415], ["H", 0.1667, 0.1667, 0.3415], ["H", 0.3333, 0.5, 0.3415], ["H", 0.5, 0.8333, 0.3415], ["H", 0.5, 0.3333, 0.3415], ["H", 0.6667, 0.6667, 0.3415], ["H", 0.8333, 0.0, 0.3415], ["H", 0.6667, 0.1667, 0.3415], ["H", 0.8333, 0.5, 0.3415], ["H", 0.0, 0.8333, 0.3415], ["H", 0.0, 0.3333, 0.3415], ["Si", 0.9985, 0.5002, 0.0001], ["Si", 0.1672, 0.8354, 0.9999], ["Si", 0.9972, 0.0004, 0.0003], ["Si", 0.1679, 0.3335, 0.9994], ["Si", 0.3316, 0.6671, 0.9998], ["Si", 0.3329, 0.168, 0.9989], ["Si", 0.4995, 0.5013, 0.0009], ["Si", 0.6659, 0.8348, 0.0011], ["Si", 0.501, 0.0011, 1.0], ["Si", 0.6675, 0.3306, 0.0001], ["Si", 0.8317, 0.6648, 0.0], ["Si", 0.8331, 0.1647, 0.0007], ["C", 0.1663, 0.6682, 0.0134], ["C", 0.3335, 0.0016, 0.0131], ["C", 0.1659, 0.1664, 0.0133], ["C", 0.3328, 0.5012, 0.0137], ["C", 0.4983, 0.8328, 0.0137], ["C", 0.4999, 0.3336, 0.0131], ["C", 0.6667, 0.6676, 0.0137], ["C", 0.8326, 0.9987, 0.0146], ["C", 0.6667, 0.1657, 0.0142], ["C", 0.8325, 0.4994, 0.014], ["C", 0.9993, 0.8334, 0.013], ["C", 0.0009, 0.334, 0.0131], ["Si", 0.1667, 0.6671, 0.0548], ["Si", 0.3333, 0.0004, 0.0547], ["Si", 0.1665, 0.1666, 0.0547], ["Si", 0.3331, 0.5003, 0.0549], ["Si", 0.4994, 0.8331, 0.055], ["Si", 0.4997, 0.333, 0.0547], ["Si", 0.6668, 0.6668, 0.0551], ["Si", 0.8332, 0.9996, 0.0554], ["Si", 0.6666, 0.1664, 0.0551], ["Si", 0.8332, 0.4997, 0.055], ["Si", 0.9999, 0.8332, 0.0547], ["Si", 0.0002, 0.3335, 0.0547], ["C", 0.1667, 0.5, 0.0686], ["C", 0.3333, 0.8333, 0.0686], ["C", 0.1667, 1.0, 0.0686], ["C", 0.3333, 0.3333, 0.0686], ["C", 0.5, 0.6667, 0.0686], ["C", 0.5, 0.1667, 0.0686], ["C", 0.6667, 0.5, 0.0686], ["C", 0.8333, 0.8333, 0.0686], ["C", 0.6667, 1.0, 0.0686], ["C", 0.8333, 0.3333, 0.0686], ["C", 0.0, 0.6667, 0.0686], ["C", 0.0, 0.1667, 0.0686], ["Si", 0.1667, 0.5, 0.11], ["Si", 0.3333, 0.8333, 0.11], ["Si", 0.1667, 1.0, 0.11], ["Si", 0.3333, 0.3333, 0.11], ["Si", 0.5, 0.6667, 0.11], ["Si", 0.5, 0.1667, 0.11], ["Si", 0.6667, 0.5, 0.11], ["Si", 0.8333, 0.8333, 0.11], ["Si", 0.6667, 1.0, 0.11], ["Si", 0.8333, 0.3333, 0.11], ["Si", 0.0, 0.6667, 0.11], ["Si", 0.0, 0.1667, 0.11], ["C", 0.1667, 0.6667, 0.1238], ["C", 0.3333, 0.0, 0.1238], ["C", 0.1667, 0.1667, 0.1238], ["C", 0.3333, 0.5, 0.1238], ["C", 0.5, 0.8333, 0.1238], ["C", 0.5, 0.3333, 0.1238], ["C", 0.6667, 0.6667, 0.1238], ["C", 0.8333, 0.0, 0.1238], ["C", 0.6667, 0.1667, 0.1238], ["C", 0.8333, 0.5, 0.1238], ["C", 0.0, 0.8333, 0.1238], ["C", 0.0, 0.3333, 0.1238], ["Si", 0.1667, 0.6667, 0.165], ["Si", 0.3333, 0.0, 0.165], ["Si", 0.1667, 0.1667, 0.165], ["Si", 0.3333, 0.5, 0.165], ["Si", 0.5, 0.8333, 0.165], ["Si", 0.5, 0.3333, 0.165], ["Si", 0.6667, 0.6667, 0.165], ["Si", 0.8333, 0.0, 0.165], ["Si", 0.6667, 0.1667, 0.165], ["Si", 0.8333, 0.5, 0.165], ["Si", 0.0, 0.8333, 0.165], ["Si", 0.0, 0.3333, 0.165], ["C", 1.0, 0.5, 0.1787], ["C", 0.1667, 0.8333, 0.1787], ["C", 0.0, 0.0, 0.1787], ["C", 0.1667, 0.3333, 0.1787], ["C", 0.3333, 0.6667, 0.1787], ["C", 0.3333, 0.1667, 0.1787], ["C", 0.5, 0.5, 0.1787], ["C", 0.6667, 0.8333, 0.1787], ["C", 0.5, 1.0, 0.1787], ["C", 0.6667, 0.3333, 0.1787], ["C", 0.8333, 0.6667, 0.1787], ["C", 0.8333, 0.1667, 0.1787], ["Si", 1.0, 0.5, 0.22], ["Si", 0.1667, 0.8333, 0.22], ["Si", 0.0, 0.0, 0.22], ["Si", 0.1667, 0.3333, 0.22], ["Si", 0.3333, 0.6667, 0.22], ["Si", 0.3333, 0.1667, 0.22], ["Si", 0.5, 0.5, 0.22], ["Si", 0.6667, 0.8333, 0.22], ["Si", 0.5, 1.0, 0.22], ["Si", 0.6667, 0.3333, 0.22], ["Si", 0.8333, 0.6667, 0.22], ["Si", 0.8333, 0.1667, 0.22], ["C", 0.1667, 0.6667, 0.2338], ["C", 0.3333, 0.0, 0.2338], ["C", 0.1667, 0.1667, 0.2338], ["C", 0.3333, 0.5, 0.2338], ["C", 0.5, 0.8333, 0.2338], ["C", 0.5, 0.3333, 0.2338], ["C", 0.6667, 0.6667, 0.2338], ["C", 0.8333, 0.0, 0.2338], ["C", 0.6667, 0.1667, 0.2338], ["C", 0.8333, 0.5, 0.2338], ["C", 0.0, 0.8333, 0.2338], ["C", 0.0, 0.3333, 0.2338], ["H", 0.1667, 0.6667, 0.2572], ["H", 0.3333, 0.0, 0.2572], ["H", 0.1667, 0.1667, 0.2572], ["H", 0.3333, 0.5, 0.2572], ["H", 0.5, 0.8333, 0.2572], ["H", 0.5, 0.3333, 0.2572], ["H", 0.6667, 0.6667, 0.2572], ["H", 0.8333, 0.0, 0.2572], ["H", 0.6667, 0.1667, 0.2572], ["H", 0.8333, 0.5, 0.2572], ["H", 0.0, 0.8333, 0.2572], ["H", 0.0, 0.3333, 0.2572], ["Zn", 0.4157, 0.7867, 0.7635], ["O", 0.7898, 0.83, 0.9138], ["O", 0.3125, 0.9792, 0.6863], ["Zn", 0.6882, 0.0812, 0.8784], ["O", 0.7015, 0.6978, 0.6967], ["O", 0.0812, 0.9314, 0.7322], ["O", 0.2555, 0.5939, 0.8536], ["O", 0.4892, 0.9851, 0.6341], ["O", 0.8154, 0.9849, 0.8131], ["Zn", 0.0152, 0.1674, 0.6592], ["O", 0.7744, 0.0694, 0.9154], ["O", 0.4851, 0.6564, 0.9034], ["Zn", 0.3247, 0.498, 0.7282], ["Zn", 0.3132, 0.5003, 0.6533], ["Zn", 0.4978, 0.3183, 0.6532], ["Zn", 0.1776, 0.6946, 0.882], ["O", 0.0895, 0.0965, 0.849], ["O", 0.8305, 0.6584, 0.6342], ["O", 0.873, 0.1698, 0.7565], ["Ti", 0.2296, 0.2024, 0.8776], ["Ti", 0.1242, 0.5449, 0.818], ["Zn", 0.6744, 0.4884, 0.9451], ["Zn", 0.9059, 0.8955, 0.7059], ["O", 0.5422, 0.0592, 0.8432], ["O", 0.9944, 0.5482, 0.8526], ["O", 0.6711, 0.3246, 0.9646], ["Zn", 0.0096, 0.6835, 0.6535], ["O", 0.1206, 0.0385, 0.9046], ["O", 0.1836, 0.8474, 0.6335], ["O", 0.5028, 0.5079, 0.9646], ["O", 0.6921, 0.2833, 0.7851], ["O", 0.1217, 0.4706, 0.742], ["O", 0.995, 0.5072, 0.6344], ["Ti", 0.8204, 0.9745, 0.94], ["O", 0.2658, 0.357, 0.9026], ["O", 0.1587, 0.3287, 0.6346], ["O", 0.6692, 0.8245, 0.6346], ["Zn", 0.9629, 0.1692, 0.834], ["O", 0.6559, 0.8936, 0.8628], ["Zn", 0.6837, 0.673, 0.656], ["O", 0.5404, 0.6031, 0.8544], ["O", 0.9879, 0.9989, 0.964], ["O", 0.0199, 0.0068, 0.6342], ["O", 0.5038, 0.0019, 0.9643], ["O", 0.5726, 0.9635, 0.7812], ["O", 0.2757, 0.8154, 0.7409], ["O", 0.2407, 0.4869, 0.6911], ["Ti", 0.3532, 0.5193, 0.8727], ["O", 0.0032, 0.6243, 0.724], ["Zn", 0.5659, 0.2207, 0.8207], ["Ti", 0.087, 0.5131, 0.704], ["Ti", 0.1691, 0.0157, 0.6617], ["O", 0.3885, 0.1844, 0.8743], ["Zn", 0.3822, 0.992, 0.8726], ["O", 0.1631, 0.1418, 0.6842], ["O", 0.1007, 0.495, 0.9046], ["O", 0.3405, 0.8457, 0.9014], ["Zn", 0.7962, 0.8035, 0.8213], ["O", 0.4023, 0.1487, 0.7442], ["O", 0.827, 0.1464, 0.9656], ["O", 0.1818, 0.34, 0.9637], ["Zn", 0.2012, 0.123, 0.7453], ["Zn", 0.7915, 0.5084, 0.7793], ["O", 0.0195, 0.7322, 0.9056], ["O", 0.328, 0.1586, 0.6343], ["Ti", 0.9375, 0.4099, 0.8823], ["O", 0.9819, 0.5668, 0.7949], ["Zn", 0.5397, 0.4659, 0.8275], ["Zn", 0.6728, 0.1623, 0.9422], ["Zn", 0.8439, 0.1736, 0.7133], ["Ti", 0.5926, 0.3123, 0.8892], ["Zn", 0.8964, 0.004, 0.7734], ["O", 0.3254, 0.1693, 0.9628], ["O", 0.6644, 0.8375, 0.9647], ["O", 0.8799, 0.238, 0.8636], ["O", 0.4867, 0.6699, 0.7439], ["O", 0.3387, 0.6794, 0.635], ["O", 0.1681, 0.8402, 0.9631], ["Zn", 0.1578, 0.0067, 0.944], ["Zn", 0.9925, 0.6606, 0.9435], ["O", 0.6411, 0.1299, 0.7245], ["O", 0.8285, 0.1598, 0.6358], ["O", 0.2905, 0.3345, 0.7499], ["O", 0.7375, 0.6117, 0.8098], ["O", 0.9227, 0.3524, 0.6906], ["Zn", 0.6183, 0.954, 0.8227], ["Zn", 0.3513, 0.3397, 0.9397], ["O", 0.436, 0.2895, 0.8047], ["O", 0.8285, 0.6566, 0.9641], ["O", 0.0978, 0.1258, 0.7824], ["O", 0.8593, 0.0398, 0.688], ["Ti", 0.4693, 0.1237, 0.7104], ["O", 0.301, 0.3606, 0.8485], ["Zn", 0.2309, 0.2013, 0.8148], ["O", 0.5043, 0.8762, 0.6836], ["Ti", 0.3592, 0.8409, 0.6616], ["O", 0.1754, 0.6949, 0.682], ["O", 0.0035, 0.5081, 0.9643], ["O", 0.4949, 0.4967, 0.6369], ["Ti", 0.6573, 0.6748, 0.7354], ["O", 0.5416, 0.4105, 0.9137], ["O", 0.8, 0.8448, 0.7483], ["Ti", 0.0297, 0.8666, 0.8807], ["Zn", 0.8336, 0.3367, 0.6531], ["Zn", 0.3508, 0.8561, 0.9414], ["O", 0.5775, 0.1457, 0.9038], ["Zn", 0.5013, 0.6729, 0.9443], ["Ti", 0.1413, 0.8147, 0.7151], ["O", 0.0254, 0.8389, 0.6802], ["O", 0.7962, 0.4128, 0.9026], ["O", 0.5285, 0.2843, 0.6917], ["O", 0.6688, 0.3321, 0.6343], ["Ti", 0.6629, 0.7532, 0.8817], ["Zn", 0.4726, 0.3427, 0.7624], ["Zn", 0.1393, 0.4677, 0.9432], ["Zn", 0.1037, 0.3151, 0.7695], ["Ti", 0.6867, 0.1383, 0.7637], ["O", 0.0726, 0.3573, 0.8105], ["Zn", 0.1132, 0.6375, 0.7622], ["Zn", 0.6875, 0.9712, 0.6618], ["O", 0.1683, 0.8739, 0.8586], ["Zn", 0.8364, 0.5767, 0.8424], ["O", 0.6538, 0.5127, 0.7519], ["O", 0.8422, 0.7601, 0.861], ["O", 0.2694, 0.6578, 0.7937], ["O", 0.3298, 0.6684, 0.963], ["O", 0.6542, 0.386, 0.8508]]}, "definitions": "The barrier for holes is the channel's valence edge less the insulator's, and that for electrons is the insulator's conduction edge less the channel's. By our own rule, the glass's valence edge passes over one filled level for every 20 anions, which in oxides usually puts it 0.2 to 0.7 eV under the highest, and with nitrogen can put it further. Its conduction edge passes over up to as many empty levels that are spread over fewer than ten atoms.", "run_times": ["r²SCAN and HSE06 on the channel's crystal (8 atoms): 8 s on 16 vCPUs (Intel Xeon).", "melt, quench and vibrations of the glass with PET-MAD, 6 runs (124 atoms): 2,600 to 3,142 s each on 4 vCPUs (AMD EPYC).", "r²SCAN relaxation of the glass in the DFT code, 6 runs (124 atoms): 195 to 1,601 s each on 16 vCPUs (AMD EPYC, Intel Xeon).", "levels of the glass in the DFT code, once with HSE06 and twice with dielectric-dependent PBE0, 6 runs (124 atoms): 443 to 730 s each on 16 vCPUs (AMD EPYC, Intel Xeon).", "melt and quench of the insulator on the channel with PET-MAD, 10 runs (295 atoms): 630 to 1,746 s each on 16 vCPUs (AMD EPYC, Intel Xeon).", "r²SCAN relaxation of the stack in the DFT code, 10 runs (391 atoms): 179 to 427 s each on 16 vCPUs (AMD EPYC, Intel Xeon)."]}